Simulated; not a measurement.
{"material": "amorphous SiO₂/largely crystalline HfO₂ with an oxide layer of 50% Ba and 50% Sr", "family": "dipole layers between amorphous silica and largely crystalline hafnia", "design": {"dopant": "Ba", "codopant": "Sr", "share": 50}, "added_cations_1e14_per_cm2": {"Ba": 3.63, "Sr": 3.63}, "method": "Learned potentials made this structure. NEP89 quenched the two films, and PET-MAD relaxed them, and then, with every mass set to 25 u, melted the middle of the stack at 5000 K, held it at 3200 K for 4.5 ps, cooled it to 1400 K in 9 ps and then to 100 K, and relaxed it. r²SCAN at 500 eV (PAW, Γ point, dipole correction) then relaxed it for up to 12 steps, towards 0.12 eV/Å. Atoms tagged 0 stayed where the potentials put them, and those tagged 2 moved as one body. The undoped stacks' and crystalline oxides' values were calculated beforehand in the DFT code, with the same PAW files. A threshold shift is the vacuum step of a blank, which is the same stack with a layer of HfO₂, less this stack's.", "check_against_measurements": "This method missed its check: for six elements, differences between mean shifts were 0.32 V off, where 0.25 was allowed and predicting no change gives 0.44. That supports a large change's direction, and not its size. The other quantities are unchecked. No measured shift was compared for Ba. Measured with Sr alone, in other stacks: the most negative of five caps of unknown dose (Kirsch et al., Applied Physics Letters, 2008), whose shifts were 0.25 to 0.6 V in size (Sivasubramani et al., VLSI Symposium 2007).", "limits": "There is no silicon channel, gate metal or fixed charge, and the layer was put at the interface by hand. The potentials have no explicit long-range electrostatics. PET-MAD's energies favour large dipoles more than r²SCAN's do, so it probably exaggerates differences between layers. The slab's free faces can set its gap. The melt's height is fixed by an assumed volume for each oxide, which the added thickness mostly repeats.", "note": "This is one small glass. Its step scatters from glass to glass by 0.6 to 1.2 V, depending on the layer, so only the mean of many is a prediction. A state's shares are as the DFT code divides it among the atoms, and another division would give other shares.", "zero_of_the_shifts": "The blank only adds HfO₂ to HfO₂, which should shift nothing, yet its vacuum step lies 0.26 ± 0.05 V from that of the stack with no layer, for an unknown cause. So the zero of these shifts is unsure by about that much, and those from the blank were mostly more negative than the measured ones.", "threshold_shift_of_all_cells_V": {"mean": -1.174, "standard_error": 0.09, "cells": 127, "mean_from_the_stack_with_no_layer": -0.912}, "r2SCAN": {"vacuum_step_hafnia_less_silica_eV": -0.731, "slab_gap_eV": 4.364, "highest_filled_state_shares": {"Si": 0.0, "O": 0.95, "Hf": 0.05, "Sr": 0.0, "Ba": 0.0}, "lowest_empty_state_shares": {"Si": 0.06, "O": 0.6, "Hf": 0.05, "Sr": 0.1, "Ba": 0.19}, "threshold_shift_V": -1.11, "largest_force_left_eV_per_angstrom": 0.104, "dopants": {"Ba": {"effective_coordination_number": 5.01, "oxygen_bond_angstrom": 2.617, "share_of_its_oxygens_on_Si": 0.56, "share_of_its_oxygens_on_Hf": 0.56}, "Sr": {"effective_coordination_number": 5.42, "oxygen_bond_angstrom": 2.522, "share_of_its_oxygens_on_Si": 0.31, "share_of_its_oxygens_on_Hf": 0.81}}, "Si_O_Si_bridges": 42, "oxygens_on_one_Si": 12, "O_O_bonds": 0}, "structure_from_the_learned_potentials": {"cell_angstrom": [10.5, 10.5, 29.0], "elements": "Si O O O O Si Si O O O Si O Si O O Si Si O Si Si O O O O O O O Si O O Si O O O O O O O Si O Si Si O O Si O Si O O O O Si O O O O Si O O O Si O O Si O O Si O O Si Si Si O O O O Hf O O Hf Hf O O O O O Hf O O O O O Hf O O O Hf O O O O O O Hf O O Hf Hf Hf O O O O O Hf O O Hf Hf Hf O O Hf O O Hf O O O O Hf Hf O O Hf O Hf O Hf Hf O Hf Hf O Sr Ba O Ba O Ba Sr Sr O O O O Ba O Sr O", "tags": "1111101001001000110101010100110100111100100110101001001000011110010110111121112112111211121211222122111121221212211111122222212121221122221222221111111111111111", "positions_angstrom": [[0.922, 9.78, 11.052], [8.45, 8.483, 10.001], [3.745, 6.402, 9.732], [1.968, 9.918, 15.138], [1.172, 10.374, 9.55], [1.683, 9.349, 5.724], [7.751, 5.648, 9.746], [3.358, 4.165, 8.319], [4.925, 0.256, 5.481], [9.097, 6.085, 10.627], [9.61, 0.079, 5.908], [5.833, 0.377, 7.948], [4.34, 4.053, 12.648], [0.012, 7.313, 8.6], [5.95, 8.423, 5.152], [5.747, 9.278, 8.218], [7.712, 2.635, 9.712], [4.834, 5.54, 12.118], [7.364, 8.308, 5.996], [4.894, 1.73, 10.674], [2.105, 6.207, 7.567], [0.021, 7.41, 15.922], [8.967, 1.576, 5.73], [10.408, 0.01, 12.014], [4.511, 8.769, 7.272], [5.896, 9.054, 9.795], [7.072, 8.589, 7.579], [4.584, 9.181, 5.678], [3.976, 1.014, 15.476], [4.845, 3.834, 14.15], [1.116, 0.447, 8.029], [5.062, 2.914, 11.753], [8.209, 4.13, 6.42], [3.106, 8.949, 5.0], [0.387, 8.201, 10.962], [2.752, 3.921, 12.316], [8.702, 2.543, 10.938], [4.246, 9.535, 13.763], [8.014, 2.541, 6.652], [8.266, 6.064, 8.32], [9.773, 7.511, 10.021], [0.682, 6.831, 7.195], [0.907, 7.991, 6.117], [1.63, 2.903, 18.512], [6.949, 8.117, 10.638], [1.533, 2.036, 8.014], [3.548, 9.936, 15.228], [8.243, 2.182, 8.224], [1.603, 5.017, 10.066], [2.145, 10.183, 7.036], [6.48, 2.259, 6.244], [3.908, 9.586, 12.167], [10.131, 0.107, 7.465], [10.202, 5.732, 6.539], [3.665, 1.926, 9.644], [7.892, 6.78, 5.827], [8.597, 5.654, 6.771], [3.987, 2.076, 7.054], [8.492, 9.428, 5.588], [7.163, 4.177, 9.734], [1.659, 5.032, 11.743], [6.558, 6.589, 10.253], [2.352, 9.723, 11.838], [5.31, 1.259, 6.685], [0.48, 10.253, 5.03], [4.723, 0.335, 11.514], [3.064, 2.584, 8.252], [4.392, 8.129, 11.646], [7.045, 8.359, 12.19], [2.675, 5.5, 8.887], [3.885, 6.641, 11.347], [9.656, 6.091, 16.278], [3.663, 2.675, 20.03], [7.08, 0.142, 20.357], [1.897, 9.311, 22.186], [5.584, 8.141, 18.621], [6.987, 9.576, 18.504], [8.077, 10.236, 14.228], [8.896, 9.311, 22.184], [3.734, 9.306, 18.557], [1.968, 6.898, 19.854], [3.647, 8.985, 23.998], [2.16, 8.078, 18.13], [9.355, 6.039, 17.974], [0.115, 0.615, 20.178], [1.893, 1.338, 21.984], [0.289, 4.404, 18.398], [0.168, 5.324, 20.262], [3.612, 5.364, 20.352], [5.396, 4.059, 22.184], [5.282, 0.233, 18.33], [8.897, 4.063, 22.188], [5.26, 6.588, 19.847], [8.345, 0.665, 18.121], [3.646, 1.292, 23.938], [0.145, 6.544, 23.949], [3.648, 10.424, 22.468], [10.049, 0.619, 15.964], [7.147, 6.543, 23.944], [1.898, 4.063, 22.183], [0.283, 7.924, 20.069], [7.011, 2.72, 19.954], [3.632, 0.104, 20.331], [5.378, 1.604, 19.811], [0.149, 3.733, 23.998], [8.455, 8.424, 19.084], [5.396, 7.839, 23.574], [0.145, 10.426, 22.469], [8.1, 0.67, 15.954], [7.145, 3.733, 24.0], [0.106, 4.718, 16.335], [0.146, 8.987, 23.997], [8.894, 1.339, 21.988], [5.139, 2.786, 17.916], [4.903, 2.688, 15.849], [7.185, 5.857, 20.203], [6.933, 2.344, 15.73], [8.685, 1.578, 19.868], [9.1, 6.819, 19.925], [8.896, 7.839, 23.575], [8.898, 6.59, 21.99], [3.648, 6.543, 23.946], [5.396, 2.587, 23.574], [5.394, 1.338, 21.988], [0.146, 1.293, 23.941], [3.584, 4.073, 18.505], [7.144, 8.984, 23.999], [3.663, 7.952, 20.158], [5.394, 6.586, 21.991], [8.304, 5.898, 15.43], [8.896, 2.588, 23.574], [1.895, 7.84, 23.578], [2.029, 5.521, 18.303], [9.391, 3.116, 18.824], [0.147, 5.178, 22.475], [5.397, 9.309, 22.182], [3.647, 5.177, 22.473], [7.147, 1.292, 23.945], [2.022, 1.352, 19.825], [7.147, 5.175, 22.472], [1.895, 6.59, 21.993], [1.896, 2.588, 23.57], [7.148, 10.426, 22.471], [3.646, 3.734, 23.998], [1.589, 1.801, 16.194], [6.545, 8.003, 14.682], [3.295, 3.78, 16.456], [8.621, 4.357, 12.976], [6.378, 1.709, 10.014], [7.927, 0.298, 11.875], [2.406, 6.681, 16.224], [10.417, 9.351, 14.207], [2.242, 0.269, 18.156], [7.305, 9.42, 16.561], [4.998, 5.5, 18.185], [4.119, 8.898, 16.327], [7.264, 4.268, 17.791], [0.326, 4.882, 12.545], [0.079, 9.407, 18.012], [2.43, 6.466, 12.056]]}, "structure_after_r2SCAN": {"cell_angstrom": [10.5, 10.5, 29.0], "elements": "Si O O O O Si Si O O O Si O Si O O Si Si O Si Si O O O O O O O Si O O Si O O O O O O O Si O Si Si O O Si O Si O O O O Si O O O O Si O O O Si O O Si O O Si O O Si Si Si O O O O Hf O O Hf Hf O O O O O Hf O O O O O Hf O O O Hf O O O O O O Hf O O Hf Hf Hf O O O O O Hf O O Hf Hf Hf O O Hf O O Hf O O O O Hf Hf O O Hf O Hf O Hf Hf O Hf Hf O Sr Ba O Ba O Ba Sr Sr O O O O Ba O Sr O", "tags": "1111101001001000110101010100110100111100100110101001001000011110010110111121112112111211121211222122111121221212211111122222212121221122221222221111111111111111", "positions_angstrom": [[0.919, 9.789, 11.025], [8.451, 8.486, 9.988], [3.72, 6.458, 9.695], [1.924, 10.176, 15.015], [1.194, 10.347, 9.521], [1.683, 9.349, 5.724], [7.747, 5.659, 9.747], [3.358, 4.165, 8.319], [4.925, 0.256, 5.481], [9.093, 6.09, 10.624], [9.61, 0.079, 5.908], [5.833, 0.377, 7.948], [4.326, 4.124, 12.595], [0.012, 7.313, 8.6], [5.95, 8.423, 5.152], [5.747, 9.278, 8.218], [7.685, 2.695, 9.69], [4.812, 5.585, 12.027], [7.364, 8.308, 5.996], [4.885, 1.77, 10.662], [2.105, 6.207, 7.567], [-0.068, 7.648, 15.805], [8.967, 1.576, 5.73], [10.399, 0.078, 11.928], [4.511, 8.769, 7.272], [5.898, 9.058, 9.79], [7.072, 8.589, 7.579], [4.584, 9.181, 5.678], [3.972, 1.212, 15.376], [4.842, 4.008, 14.101], [1.116, 0.447, 8.029], [5.044, 2.939, 11.755], [8.209, 4.13, 6.42], [3.106, 8.949, 5.0], [0.379, 8.216, 10.956], [2.742, 3.962, 12.276], [8.66, 2.644, 10.928], [4.22, 9.657, 13.724], [8.014, 2.541, 6.652], [8.266, 6.064, 8.32], [9.769, 7.51, 10.021], [0.682, 6.831, 7.195], [0.907, 7.991, 6.117], [1.54, 3.177, 18.408], [6.953, 8.126, 10.64], [1.533, 2.036, 8.014], [3.5, 10.151, 15.145], [8.243, 2.182, 8.224], [1.59, 5.033, 10.048], [2.145, 10.183, 7.036], [6.48, 2.259, 6.244], [3.894, 9.636, 12.13], [10.131, 0.107, 7.465], [10.202, 5.732, 6.539], [3.646, 1.942, 9.647], [7.892, 6.78, 5.827], [8.597, 5.654, 6.771], [3.987, 2.076, 7.054], [8.492, 9.428, 5.588], [7.105, 4.211, 9.655], [1.632, 5.061, 11.723], [6.561, 6.608, 10.251], [2.341, 9.753, 11.809], [5.31, 1.259, 6.685], [0.48, 10.253, 5.03], [4.722, 0.358, 11.459], [3.064, 2.584, 8.252], [4.375, 8.167, 11.645], [7.049, 8.4, 12.185], [2.675, 5.5, 8.887], [3.849, 6.692, 11.309], [9.57, 6.333, 16.17], [3.568, 2.949, 19.928], [6.983, 0.423, 20.237], [1.791, 9.599, 22.071], [5.498, 8.427, 18.544], [6.894, 9.862, 18.397], [8.004, 10.536, 14.123], [8.79, 9.599, 22.069], [3.638, 9.572, 18.469], [1.862, 7.162, 19.741], [3.542, 9.273, 23.884], [2.056, 8.349, 18.033], [9.266, 6.311, 17.852], [0.018, 0.885, 20.066], [1.787, 1.626, 21.869], [0.202, 4.672, 18.28], [0.073, 5.603, 20.135], [3.507, 5.638, 20.231], [5.29, 4.348, 22.069], [5.182, 0.511, 18.216], [8.791, 4.351, 22.073], [5.156, 6.866, 19.735], [8.276, 0.94, 18.01], [3.54, 1.58, 23.824], [0.04, 6.832, 23.834], [3.542, 10.712, 22.353], [9.982, 0.907, 15.852], [7.041, 6.831, 23.829], [1.792, 4.351, 22.068], [0.177, 8.192, 19.964], [6.921, 2.993, 19.859], [3.532, 0.381, 20.219], [5.286, 1.878, 19.713], [0.043, 4.021, 23.883], [8.349, 8.681, 18.955], [5.29, 8.127, 23.459], [0.04, 10.714, 22.354], [8.035, 0.953, 15.857], [7.039, 4.021, 23.885], [0.008, 4.958, 16.212], [0.04, 9.275, 23.882], [8.788, 1.627, 21.873], [5.076, 3.068, 17.844], [4.86, 2.893, 15.8], [7.083, 6.133, 20.085], [6.904, 2.645, 15.656], [8.596, 1.856, 19.762], [8.996, 7.093, 19.814], [8.79, 8.127, 23.46], [8.792, 6.878, 21.875], [3.542, 6.831, 23.831], [5.29, 2.876, 23.459], [5.288, 1.626, 21.873], [0.04, 1.581, 23.826], [3.494, 4.338, 18.399], [7.039, 9.272, 23.884], [3.553, 8.224, 20.06], [5.288, 6.874, 21.876], [8.217, 6.117, 15.325], [8.791, 2.876, 23.459], [1.79, 8.128, 23.463], [1.941, 5.783, 18.172], [9.311, 3.394, 18.737], [0.041, 5.466, 22.36], [5.292, 9.598, 22.067], [3.542, 5.465, 22.358], [7.041, 1.58, 23.83], [1.928, 1.63, 19.711], [7.041, 5.463, 22.358], [1.789, 6.878, 21.878], [1.791, 2.876, 23.455], [7.042, 10.714, 22.356], [3.54, 4.022, 23.883], [1.541, 2.035, 16.07], [6.491, 8.2, 14.669], [3.234, 3.998, 16.343], [8.602, 4.359, 13.121], [6.35, 1.768, 9.975], [7.92, 0.337, 11.732], [2.327, 6.963, 16.119], [10.335, 9.598, 14.176], [2.153, 0.55, 18.046], [7.224, 9.706, 16.453], [4.893, 5.79, 18.064], [4.029, 9.118, 16.265], [7.18, 4.55, 17.731], [0.305, 4.906, 12.531], [-0.019, 9.688, 17.95], [2.4, 6.502, 12.018]]}, "run_times": ["melt and quench of 2 cells with the learned potential PET-MAD, 64 runs (160 atoms): 2,020 to 5,320 s each on 4 vCPUs (AMD EPYC, Intel Xeon).", "r²SCAN relaxation, 127 runs (160 atoms): 115 to 1,219 s each on 16 vCPUs (AMD EPYC, Intel Xeon).", "HSE06 single point, 4 runs (160 atoms): 393 to 486 s each on 16 vCPUs (AMD EPYC)."]}